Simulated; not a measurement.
{"formula": "ZnInMoO4", "space_group": "Imma", "property": "effective masses", "method": {"name": "r²SCAN+U without spin–orbit coupling or phonons, as the bare bands' conductivity masses, averaged over each edge's carriers at 300 K", "program": "The DFT code and BoltzTraP2 26.3.1"}, "notes": ["A carrier's mass is the harmonic mean over directions.", "The distance to the next band is the least at one k-point, among the states within 0.1 eV of the edge.", "The masses are averaged over magnetic domains.", "Spin–orbit coupling on its heavy atoms can change the masses markedly.", "The moments are held in their order, which a real crystal may have lost at 300 K. Another order, even of nearly the same energy, can halve or double a heavy mass.", "These masses can depend strongly on the U, and with the same U two codes differed by a quarter in one of our tests. Real carriers in such a crystal may hop as small polarons, which are left out.", "The remaining notes are on the crystal's structure and ground state.", "The gap in r²SCAN+U may be too narrow, but a U on Mo or W can also open a gap in a crystal that is really a metal.", "r²SCAN+U can choose the wrong magnetic order, or give one to a crystal that really has none."], "caution": "Some of these results are doubtful; see the notes after them.", "structure": {"cell": {"a": 6.348, "b": 6.091, "c": 8.958}, "sites": [["Zn", "4e", 0, 0.25, 0.6232], ["In", "4c", 0.25, 0.25, 0.25], ["Mo", "4a", 0, 0, 0], ["O", "8h", 0, 0.0087, 0.2392], ["O", "8i", 0.2399, 0.25, 0.006]], "relaxed_in": "r²SCAN+U (U = 2.7 eV on Mo)", "starting_structure": "a calculated one from the Alexandria database"}, "values": {"electron_mass_mₑ": 0.32, "electron_masses_by_direction_mₑ": {"along b": 0.31, "along c": 0.31, "along a": 0.34}, "electron_density_of_states_mass_mₑ": 0.31, "effective_density_of_conduction_states_at_300_K_per_cm3": 4.4e+18, "distance_to_the_next_conduction_band_of_its_spin_eV": 1.85, "hole_mass_mₑ": 5.3, "hole_masses_by_direction_mₑ": {"along b": 4.6, "along c": 4.8, "along a": 7.0}, "hole_density_of_states_mass_mₑ": 7.4, "effective_density_of_valence_states_at_300_K_per_cm3": 5e+20, "distance_to_the_next_valence_band_of_its_spin_eV": 0.0}, "ground_state": {"method": "r²SCAN+U", "program": "dft", "energy_above_hull_meV_per_atom": 26, "magnetic_order": "antiferromagnetic"}, "notes_on_the_results": {"notes": ["The magnetic cell is twice as large as the crystal's primitive cell. That folds the bands, so the next band can be the same one, brought from another wavevector.", "The remaining notes are on the crystal's structure and ground state.", "A U works against bonds between atoms of Mo or W, and favours moments in their place. In this crystal, atoms of Mo or W have moments, and their polyhedra share edges or faces. Not all such neighbours really bond. But if these do, their moments, their couplings and the gap may be false, and a form with shorter bonds may be more stable. An oxide may also seem much more stable than it is: of 36 with such moments, the U lowered the energy above the hull in 28, and by over 100 meV per atom in 11."], "on_the_method": {"known_error": "We have no test on magnets or on bands as narrow as its holes', whose masses depend strongly on the functional and the U, and whose real carriers often hop as small polarons."}}, "run_times": {"this_property": ["r²SCAN+U single point with band energies, 6 runs (28 atoms, 108 k-points, spin-polarised): from 25 s (bands at 26 k-points) to 2.1 min (bands at 320 k-points) on 16 vCPUs (AMD EPYC), summing to 7.4 min.", "BoltzTraP2, band interpolation and Boltzmann transport (28 atoms, 14 bands, 486 irreducible k-points): 36 s on 4 vCPUs (Intel Xeon).", "Together these used 2.0 vCPU-hours."]}}